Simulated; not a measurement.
{"formula": "CaHf2F11", "space_group": "Ibam", "property": "magnetic ground state among collinear orders", "method": {"name": "r²SCAN", "program": "dft", "known_error": "On oxides and halides that come out as metals without a U in our tests, it told rightly whether a magnet has a net moment or is an antiferromagnet in 25 of 44, and gave moments to 32 of 38 that have no magnetic order. Its competing phases and elements may have used any of our builds. Put on one zero, their energies agreed within 0.13 meV per atom in nine of ten, but about one magnetic run in fifty ended in another state."}, "notes": ["The moments are spins alone, and a site's is that within a sphere whose radius is about 0.4 of its atom's shortest bond.", "A label such as F1 counts that element's sites, in the structure's order.", "The values with spin–orbit coupling rest on a further run, with no atom moved and the spins started along c. All the others leave it out.", "r²SCAN can give a metal moments that are too large, or that the real one lacks, and can choose the wrong order."], "caution": "Some of these results are doubtful; see the notes after them.", "structure": {"cell": {"a": 7.759, "b": 10.049, "c": 10.703}, "sites": [["Ca", "4a", 0, 0, 0.25], ["Hf", "8j", 0.1357, 0.3197, 0], ["F", "4d", 0.5, 0, 0], ["F", "8j", 0.1285, 0.7174, 0], ["F", "16k", 0.1027, 0.1832, 0.1365], ["F", "16k", 0.2361, 0.0785, 0.368]], "relaxed_in": "r²SCAN", "starting_structure": "a calculated one from the Alexandria database"}, "values": {"magnetic_order": "ferromagnetic", "kind_of_order_is_decided_in_this_method": false, "net_moment_μB_per_formula_unit": 1.0, "magnetisation_T": 0.056, "site_moments_μB": {"F1": 0.06, "F2": 0.07, "F3": 0.12, "F4": 0.08}, "spin_polarisation_at_fermi_level_percent": -100, "whole_band_gap_of_the_insulating_spin_eV": 7.77, "with_spin_orbit": {"net_spin_moment_μB_per_formula_unit": 1.0}, "without_it_on_the_same_k_points": {"net_spin_moment_μB_per_formula_unit": 1.0}, "list_of_orders": [{"order": "parallel spins", "energy_meV_per_magnetic_atom": 0}, {"order": "no moments", "energy_meV_per_magnetic_atom": 6.4}]}, "ground_state": {"method": "r²SCAN", "program": "dft", "energy_above_hull_meV_per_atom": 93}, "notes_on_the_results": {"notes": ["By their coarse meshes of k-points, the list's energies can be several meV off.", "The polarisation is averaged over about 0.1 eV, and is negative since it favours the minority spin.", "The magnetic order is undecided, since a rougher run with opposed spins, which are slight within the atomic spheres, ended near or below parallel spins and wasn't followed up. The values are for the lowest of the other states.", "No state is clearly lower than this one, of those found from seven collinear starts. The list's distances and energies, per F, are from rougher runs with fewer k-points, on the structure relaxed from parallel spins. With the two compared states relaxed and with the full k-points, the best other state lies 6.5 meV per F higher. One rougher run, whose opposed spins are slight within the atomic spheres, ended 2.1 meV per F above parallel spins, and isn't counted among the other states. So parallel spins may lead by less or not at all.", "The ground state's Fermi level lies about 0.1 eV below a gap of about 7.4 eV, with 2 holes between them for every 28 atoms. It is a half-metal, with its gap in the majority spin. The crystal's carriers and moments are those of holes in its anions' p bands. A functional without exact exchange spreads such holes too far, and so can a hybrid on the same symmetric structure. A real crystal would probably trap them, on single anions or in bonds between two, and not be a magnetic metal."]}}